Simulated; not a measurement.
{"formula": "CaZn7O8", "space_group": "P3m1", "property": "effective masses", "method": {"name": "r²SCAN without spin–orbit coupling or phonons, as the bare bands' conductivity masses, averaged over each edge's carriers at 300 K", "program": "The DFT code and BoltzTraP2 26.3.1"}, "notes": ["A carrier's mass is the harmonic mean over directions.", "The distance to the next band is the least at one k-point, among the states within 0.1 eV of the edge.", "The calculated cell is nearly 4 copies of a smaller one. That folds the bands, so the next band can be the same one, brought from another wavevector.", "The remaining notes are on the crystal's structure and ground state.", "The gap of an oxide of Zn, Cd, In or tetravalent Sn in r²SCAN is often half the real one."], "caution": "Some of these results are doubtful; see the notes after them.", "structure": {"cell": {"a": 6.602, "c": 5.25}, "sites": [["Ca", "1a", 0, 0, 0], ["Zn", "1b", "1/3", "2/3", 0.4976], ["Zn", "3d", 0.5001, 0.4999, 0.9967], ["Zn", "3d", 0.8285, 0.1715, 0.5012], ["O", "1a", 0, 0, 0.4307], ["O", "1b", "1/3", "2/3", 0.8796], ["O", "3d", 0.4987, 0.5013, 0.3764], ["O", "3d", 0.8196, 0.1804, 0.873]], "relaxed_in": "r²SCAN", "starting_structure": "a calculated one, made by putting other elements into a structure from the Materials Project or the Crystallography Open Database and relaxing it with the learned potential PET-OMat"}, "values": {"electron_mass_mₑ": 0.24, "electron_masses_by_direction_mₑ": {"in the ab plane": 0.24, "along c": 0.25}, "electron_density_of_states_mass_mₑ": 0.23, "effective_density_of_conduction_states_at_300_K_per_cm3": 2.8e+18, "distance_to_the_next_conduction_band_eV": 4.1, "hole_mass_mₑ": 2.6, "hole_masses_by_direction_mₑ": {"in the ab plane": 2.4, "along c": 3.1}, "hole_density_of_states_mass_mₑ": 4.0, "effective_density_of_valence_states_at_300_K_per_cm3": 2e+20, "distance_to_the_next_valence_band_eV": 0.0}, "ground_state": {"method": "r²SCAN", "program": "dft", "energy_above_hull_meV_per_atom": 39, "magnetic_order": "none"}, "notes_on_the_results": {"notes": ["Two bands meet at the valence top.", "The gap of these bands, 1.55 eV, is well under HSE06's with spin–orbit coupling, 2.80, so a light band's mass is probably too light."], "on_the_method": {"known_error": "These bands' gap is far from HSE06's, which our tests don't cover, and a light band's mass can then be off by a factor of two or more."}}, "run_times": {"this_property": ["r²SCAN single point with band energies, 3 runs (16 atoms, 60 k-points): from 16 s (bands at 37 k-points) to 18 s (bands at 51 k-points) on 4 vCPUs (AMD EPYC), summing to 51 s.", "r²SCAN single point with band energies, 3 runs (16 atoms, 60 k-points): from 23 s (bands at 148 k-points) to 49 s (bands at 320 k-points) on 16 vCPUs, summing to 1.8 min.", "BoltzTraP2, band interpolation and Boltzmann transport (16 atoms, 5 bands, 250 irreducible k-points): 17 s on 4 vCPUs (Intel Xeon).", "Together these used 33 vCPU-minutes."]}}